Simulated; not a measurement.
{"formula": "Na4HgP2", "space_group": "R-3m", "property": "point defect", "of": {"defect": "Na on Hg's site"}, "method": {"name": "HSE06 supercell at one k-point, with the atoms held where r²SCAN+rVV10 left them after a search in PBEsol, and corrected for its size", "program": "VASP 6.6.1, with our DFT code for the band gap and the permittivities, and pydefect 0.10.1 for the correction", "known_error": "This sort of defect wasn't checked systematically, but donors' levels deeper than 0.1 eV were 0.3 eV from measured ones on average, and anion vacancies' 0.5 eV; it binds localised holes less deeply than our study in r²SCAN, by up to 2 eV in the widest gaps."}, "notes": ["Charges from +1 to −1 were calculated, in a supercell of 56 atoms whose images lie 9.9 Å apart. There, at one mean-value k-point, away from Γ, VASP relaxed six defect structures with PBEsol, and then, with r²SCAN+rVV10, the best at each charge that the defect held. A relaxation stops, often at its first step in the second functional, once it is predicted to gain under 4 meV more in the first or 8 meV in the second, and that gain is counted. One that runs out of steps may have up to 50 meV left. The size correction (after Kumagai and Oba) uses a static permittivity of 6.9 to 11.9 by axis.", "The remaining notes are on the crystal's structure and ground state.", "Without spin–orbit coupling, a narrow gap in r²SCAN+rVV10 of a compound of Sb, Te, Hg or Tl can be too wide as well as too narrow."], "caution": "Some of these results are doubtful; see the notes after them.", "structure": {"cell": {"a": 4.949, "c": 25.442}, "sites": [["Na", "6c", 0, 0, 0.2066], ["Na", "6c", 0, 0, 0.4019], ["Hg", "3a", 0, 0, 0], ["P", "6c", 0, 0, 0.0937]], "relaxed_in": "r²SCAN+rVV10", "starting_structure": "a measured one from the Crystallography Open Database"}, "values": {}, "ground_state": {"method": "r²SCAN+rVV10", "program": "our DFT code", "energy_above_hull_meV_per_atom": 0, "magnetic_order": "none"}, "notes_on_the_results": {"notes": ["VASP then ran HSE06 on three of the defect's structures and on the perfect cell, with the atoms held. Those are the states that were stable in r²SCAN or might become so, and the hybrid hasn't tested any other charge. The valence-band top is the perfect cell's highest level, moved by r²SCAN's step from its k-point to the true top, and the gap of 1.6 eV is HSE06's by our DFT code. These values leave out spin–orbit coupling, which narrows the ground state's gap by 0.06 eV.", "Its levels in HSE06 aren't settled, since not every run finished soundly.", "Counting from the valence-band top, the study from r²SCAN+rVV10's energies, in the same gap, has (0/−1) at 0.66 eV. That study's energy at a charge of 0 isn't plain r²SCAN's, whose self-interaction tends to spread a carrier. The trapped hole's energy is taken from its orbital, as calculated in the same structure without that carrier.", "These further numbers aren't settled. By HSE06's own states, at 0 and −1, (0/−1) lies 0.36 eV above the valence-band top."]}, "run_times": {"this_property": ["Our DFT code, r²SCAN single point, 2 runs (7 atoms): 5 s (50 k-points) and 8 s (256 k-points) on 4 vCPUs (AMD EPYC).", "Our DFT code, r²SCAN single point with band energies, 4 runs (7 atoms, 50 k-points): from 6 s (bands at 19 k-points) to 8 s (bands at 56 k-points) on 4 vCPUs (AMD EPYC), summing to 28 s.", "Our DFT code, HSE06 single point with band energies (7 atoms, 108 k-points, bands at 3 k-points): 36 s on 16 vCPUs (Intel Xeon).", "Our DFT code, r²SCAN single point with band energies (7 atoms, 108 k-points, bands at 4 k-points): 7 s on 4 vCPUs (Intel Xeon).", "Our DFT code, r²SCAN DFPT Γ-point phonons, permittivity and Born charges with their ground state (7 atoms, 108 k-points, further k-points of its own for the field's response): 50 s on 16 vCPUs (Intel Xeon).", "pydefect, finite-size charge corrections, 10 runs: 2 to 3 s each on 4 vCPUs, summing to 24 s.", "Its runs, timed or not, include those on the perfect crystal, and the semilocal search for the defect's structures."]}}